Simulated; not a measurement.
{"formula": "Sc2RuAl3", "space_group": "P6_3/mmc", "property": "dilute substitutional solute", "of": {"solute": "Sn"}, "method": {"name": "r²SCAN supercell, relaxed in a fixed cell and corrected for its strain", "program": "dft", "known_error": "In pure non-magnetic metals, plain r²SCAN missed 22 measured heats of solution by 0.13 eV on average and up to 0.5, 32 changes of volume by 0.6 Å³ and up to 3.8, with transition metals' the worst, and 18 bindings with a vacancy by 0.07 eV and up to 0.2, and all three heats at saturation were 0.3 to 0.7 eV too high; no compound was checked; no magnet was checked in this functional."}, "notes": ["One atom of Sn took the place of one of Al or Ru or Sc in a ferromagnetic supercell of 48 atoms that repeats every 10.0 Å, and the atoms were relaxed in the fixed cell. Each of three unlike sites was calculated."], "caution": "The crystal's structure or ground state is in some doubt; see the notes after the results.", "structure": {"cell": {"a": 5.281, "c": 8.528}, "sites": [["Sc", "4f", "1/3", "2/3", 0.0546], ["Ru", "2a", 0, 0, 0], ["Al", "6h", 0.8353, 0.6706, 0.25]], "relaxed_in": "r²SCAN", "starting_structure": "a calculated one from the Materials Project"}, "values": {"replaces": "Al", "heat_of_solution_from_its_element_eV": -0.41, "chemical_potential_of_the_replaced_atom_for_that_heat_from_its_element_eV": -0.85, "replaces_at_saturation": "Ru", "heat_of_solution_at_saturation_eV": 0.62, "change_of_volume_Å3_per_solute_atom": 6.2}, "ground_state": {"method": "r²SCAN", "program": "dft", "energy_above_hull_meV_per_atom": 0, "magnetic_order": "ferromagnetic", "kind_of_order_is_decided_in_this_method": false}, "notes_on_the_results": {"notes": ["Its heat of solution on Al is −0.41 eV, counted from grey Sn (space group Fd-3m), so dissolving it gives off heat. That is for the growth of the host that favours the solute most, with a chemical potential, counted from the element at 0 K, of −0.85 eV for Al, in equilibrium with solid Sc₂RuAl (structure by analogy). The heat would be −0.40 eV on Ru and 0.31 eV on Sc, in the growth that favours each. So those differences needn't be site preferences. The Sn prefers the site of Al to that of Ru by 0.66 eV where the host is grown poorest in Al, and the site of Ru to that of Al by 0.19 eV where it is poorest in Ru or Sc. At saturation the heat on Ru is 0.62 eV, with chemical potentials, counted from the elements at 0 K, of −0.80 eV for Sn and −1.44 eV for Ru, in equilibrium with solid ScAl₂ from the Materials Project, solid RuAl₂ from the Materials Project and solid Sc₅Sn₃ from the Materials Project. The higher the heat at saturation, the less dissolves. r²SCAN puts grey tin about 0.1 eV too low beside the metal, which raises a heat that is counted from it.", "With the Sn on Al, relaxing moves the nearest atoms: 4 Al by 0.07 Å outwards on average; 2 Ru by 0.06 Å outwards; 6 Sc by 0.04 Å outwards on average. The Sn ends 0.07 Å off the site, and as nearest neighbours has 4 Al at 2.71 Å, 2 Ru at 2.72 Å and 6 Sc at 3.03 to 3.15 Å. By the cell's stress and the host's bulk modulus, each atom of Sn would swell the crystal by 6.2 Å³, or 36% of a mean atom's volume. For the fixed cell's strain, 0.01 eV has been taken off its energy there. The Sn has next to no moment. It changes the crystal's net moment by +0.08 μB.", "On Ru the Sn would change the volume by +10.6 Å³, and has 6 Al at 2.79 Å and 6 Sc at 3.15 Å. On Sc it would change the volume by −1.5 Å³, and has 3 Ru at 3.00 Å, 4 Sc at 3.12 to 3.27 Å and 9 Al at 3.14 Å.", "No site between the atoms was calculated. Each cell was relaxed again after the Sn had been pushed 0.3 Å off its place, so that no symmetry could hold it. That gained no more than 0.02 eV. A lower form may still have been missed. Zero-point motion and the entropy of vibrations are left out.", "The remaining notes are on the crystal's structure and ground state.", "The magnetic order is undecided, since the lowest states are too close to rank with confidence. DFT often gives a metal weak moments that the real one lacks, so this one's may not be real."]}, "run_times": {"this_property": ["Choice of a supercell: 2 s on 16 vCPUs (AMD EPYC).", "r²SCAN single point, 7 runs (spin-polarised): from 37 s (12 atoms, 864 k-points) to 18 min (48 atoms, 6×6×6 k-mesh) on 16 vCPUs, summing to 40 min.", "r²SCAN relaxation in a fixed cell, 9 runs (48 atoms, 3×3×3 k-mesh, spin-polarised): from 57 s to 4.3 min (both of those: 5 steps) on 16 vCPUs (AMD EPYC), summing to 20 min.", "Together these used 16 vCPU-hours.", "Its runs, timed or not, include those on the perfect crystal, but not any shared ones behind its elements' energies and its competing phases."]}}